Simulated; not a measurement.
{"fragment": "HCHO", "formula": "CH2O", "covered_by": "Si*, 24 in the cell, or 15.6 a nm²", "face": "NbSi₂(10-12)", "about": "Part of a network of reactions for the thermal atomic layer deposition of NbSi2 on itself. The slab was cut from the crystal at rev-vdW-DF2's lattice (a = 4.810, c = 6.607 Å), and is 7.6 Å thick, with its lowest 52% of atoms held and Si outermost. In rev-vdW-DF2 it had the lowest surface energy, by only 1 to 3%, of 24 endings of 6 low-index faces that aren't polar, each in its smallest cell, at chemical potentials midway between those of the film's equilibria with its two neighbouring solids. In rev-vdW-DF2's tests of this slab with Cl, CO and an adatom, a finer k-mesh than the energies' moved an energy of adsorption by up to 0.006 eV (0.5%), a wider cell (where the site was the same) by 0.01 eV (1.0%), and more held layers by 0.03 eV (2.5%), where the percentages are of those energies' mean size.", "method": "Plane-wave PAW DFT in our DFT code. rev-vdW-DF2 made the structures and vibrations, from starts that learned potentials proposed, and r²SCAN+rVV10, optB88-vdW and RPBE are single points on those structures. optB88-vdW is close kin to rev-vdW-DF2, so their agreement shows little. RPBE has no dispersion, so it binds large fragments too weakly, to the slab and to each other. A star marks what is adsorbed. Energies are electronic, with no zero-point energy unless they say so. PET-MAD ran with D3 dispersion. The slab is Nb27Si60, with its lowest 45 atoms held, in a cell of 1.53 nm² by 25 Å, with a dipole correction. Its k-mesh is 2×2 shifted for structures and 3×3 shifted for energies, which are extrapolated from a Gaussian smearing of 0.2 eV. Each energy had a search for lower electronic states. rev-vdW-DF2's also tested for a magnet, and the other methods have spin only where it found one. In a bond or a structure the slab's atoms are marked (s) and the layer's (l), and z is from the slab's highest atom under the layer alone. Atoms count as bonded within 1.22 times the sum of their covalent radii plus 0.1 Å, and hollows of different stacking aren't told apart. Wavenumbers are with the slab held still, so by the reduced mass the stretch of a bond to one of its atoms is too low, by up to about half where that atom is much the lighter. The layer is held still too, so the stretch of a heavy atom's bond to one of its light atoms can be several times too low. The layer serves as the surface. Its atoms stay near their places in the lowest arrangement found in which all touch the slab, and none of the slab's moves by over about 1.8 Å. Each energy is taken against that layer alone. Whatever the equation names is added to the whole layer. Whether such a layer would form, or last at a process's temperature, isn't tested here.", "the_layer_alone_in_rev-vdW-DF2": {"copies_by_their_bonds": {"Si to 1 Nb and 1 Si": 9, "Si to 1 Si": 5, "Si to 1 Nb and 3 Si": 3, "Si to 2 Nb and 1 Si": 2, "Si to 2 Nb and 2 Si": 2, "Si to 2 Nb and 4 Si": 1, "Si to 1 Nb and 2 Si": 1, "Si to 2 Si": 1}, "contacts_of_bonding_length_between_copies": {"Si–Si": 39}, "it_rebuilds_the_face": "It moves atoms of the slab by up to about 0.9 Å."}, "known_errors": ["Against 9 binding energies of H, O and small molecules on Ru, Rh and Ir, derived from measurements, the mean absolute error was 0.33 eV (29% of the mean size) in rev-vdW-DF2, 0.49 (43%) in r²SCAN+rVV10, 0.33 (29%) in optB88-vdW and 0.29 (25%) in RPBE. In rev-vdW-DF2, all of them were too strong. RPBE's error is mostly that of NH₃ and two alkanes, which it binds too weakly or not at all. In rev-vdW-DF2, 7 differences between them of over 0.2 eV (0.61 on average) were 25% off, and 100% had the right sign. So rev-vdW-DF2 missed our pass mark (0.2 eV and 25%, with differences under 50% off and 85% right in sign). Trends between faces are barely tested. No measured case had a halogen, a precursor or a large ligand, or was on Mo or a compound.", "That check is of clean faces. Among spectators only two values were checked, water's binding among O on Ru and CO's barrier to burning among O on Rh (with 0.44 of a layer, against the measured 0.5), and the mean absolute error was 0.18 eV (20% of the mean size) in rev-vdW-DF2, 0.33 (37%) in r²SCAN+rVV10, 0.18 (21%) in optB88-vdW and 0.27 (30%) in RPBE. These are too few for a pass.", "A lower arrangement may exist. A fragment that is no step's reactant has seldom had such a start.", "Of 161 random states and tops on covered faces, a search twice as long from another seed found one lower by over 0.1 eV for 29 (18%), by 1.12 eV at most, and only a higher one for 25. It found one for 1 of the 2 that had none.", "In 14 random cases with no spin in the narrower cells, VASP's r²SCAN+rVV10 gave the saddles' heights over their two ends within 0.008 eV of this program's on average (1.0% of their mean size), and 0.04 eV at worst."], "search": "The learned potential PET-MAD relaxed 40 starts, and then 16 changes to the lowest. Another learned potential relaxed the lowest again, with more starts. DFT relaxed 5 of the proposed structures.", "reaction": "HCHO(g) → HCHO*", "its_energy_eV": {"covered": {"r²SCAN+rVV10": -2.65, "optB88-vdW": -2.72, "RPBE": -1.72, "signs": "agree"}, "clean": {"rev-vdW-DF2": -1.91, "r²SCAN+rVV10": -2.11, "optB88-vdW": -1.98, "RPBE": -1.1}}, "rise_from_the_clean_face_eV": {"r²SCAN+rVV10": -0.55, "optB88-vdW": -0.74, "RPBE": -0.62, "signs": "agree"}, "in_rev-vdW-DF2": {"bonded": "C to 1 Si; O to 1 Si", "bonded_on_the_clean_face": "C to 1 Si; O to 2 Nb", "bonds_to_the_slab_Å": {"C1–Si(l)": [2.0], "O4–Si(l)": [1.67]}, "own_bonds_Å": {"C1–H2": 1.11, "C1–H3": 1.1, "C1–O4": 1.43}, "bader_charge_e": -1.35, "bader_charges_e": {"C1": -0.08, "H2": 0.03, "H3": 0.04, "O4": -1.34}, "work_function_eV": {"the_layer_alone": 4.73, "with_it": 4.48}, "structure_Å": "C1 0.00 0.00 3.99; H2 1.09 0.20 3.99; H3 -0.35 -0.01 5.03; O4 -0.27 -1.30 3.45; Si(l) -0.83 1.54 3.03; Si(l) 0.04 -2.00 1.97"}, "doubts": ["Some of these results are doubtful; see the notes after them."], "notes_on_the_results": {"doubts": ["HCHO* moves distant atoms of the slab or the layer by up to 1.04 Å, so its energy may include a change of the face itself.", "In rev-vdW-DF2 1 of 5 starts of HCHO* didn't stay as they were. The lowest of those moved an atom of the surface by 2.1 Å, 0.34 eV below the given state, which may be short-lived.", "HCHO* on the clean face moves an atom of the slab by 1.38 Å, so it doesn't simply lie on the face as that was cut.", "The layer itself may not last. In rev-vdW-DF2 a structure of it in which a copy rose out of contact with the slab lay 0.68 eV lower, and was set aside."]}, "run_times": ["a search for a fragment's layers with the learned potential PET-MAD (120 atoms): 4,608 s on 16 vCPUs (AMD EPYC).", "anneals by molecular dynamics, and relaxations with a learned potential, and not DFT (111 atoms): 106 s on one shared H100.", "relaxations with a learned potential, and not DFT, 2 runs (111 to 115 atoms): 2 to 27 s each on one shared H100.", "rev-vdW-DF2 relaxation of a slab in our DFT code, 13 runs (111 to 115 atoms): 88 to 358 s each on 16 vCPUs (AMD EPYC, Intel Xeon).", "rev-vdW-DF2 single point on a slab in our DFT code, with a search for lower electronic states, 3 runs (111 to 115 atoms): 44 to 220 s each on 16 vCPUs (AMD EPYC, Intel Xeon).", "a search for a fragment's poses with the learned potential PET-MAD (115 atoms): 338 s on 16 vCPUs (AMD EPYC).", "r²SCAN+rVV10 single point on a slab in our DFT code, with a search for lower electronic states, 2 runs (111 to 115 atoms): 206 to 372 s each on 16 vCPUs (AMD EPYC, Intel Xeon).", "optB88-vdW single point on a slab in our DFT code, with a search for lower electronic states, 2 runs (111 to 115 atoms): 43 to 97 s each on 16 vCPUs (AMD EPYC).", "RPBE single point on a slab in our DFT code, with a search for lower electronic states, 2 runs (111 to 115 atoms): 38 to 58 s each on 16 vCPUs (AMD EPYC, Intel Xeon).", "rev-vdW-DF2 force constants of an adsorbate by finite differences in our DFT code (115 atoms): 538 s on 16 vCPUs (AMD EPYC)."]}